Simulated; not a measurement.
{"material": "amorphous SiO₂/largely crystalline HfO₂ with an oxide layer of 50% Ac and 50% Ge", "family": "dipole layers between amorphous silica and largely crystalline hafnia", "design": {"dopant": "Ge", "codopant": "Ac", "share": 50}, "added_cations_1e14_per_cm2": {"Ac": 3.63, "Ge": 3.63}, "method": "Learned potentials made this structure. NEP89 quenched the two films, and PET-MAD relaxed them, and then, with every mass set to 25 u, melted the middle of the stack at 5000 K, held it at 3200 K for 4.5 ps, cooled it to 1400 K in 9 ps and then to 100 K, and relaxed it. r²SCAN at 500 eV (PAW, Γ point, dipole correction) then relaxed it for up to 12 steps, towards 0.12 eV/Å. Atoms tagged 0 stayed where the potentials put them, and those tagged 2 moved as one body. The undoped stacks' and crystalline oxides' values were calculated beforehand in the DFT code, with the same PAW files. A threshold shift is the vacuum step of a blank, which is the same stack with a layer of HfO₂, less this stack's.", "check_against_measurements": "This method missed its check: for six elements, differences between mean shifts were 0.32 V off, where 0.25 was allowed and predicting no change gives 0.44. That supports a large change's direction, and not its size. The other quantities are unchecked. No measured shift was compared for Ac. No measured shift was compared for Ge.", "limits": "There is no silicon channel, gate metal or fixed charge, and the layer was put at the interface by hand. The potentials have no explicit long-range electrostatics. PET-MAD's energies favour large dipoles more than r²SCAN's do, so it probably exaggerates differences between layers. The slab's free faces can set its gap. The melt's height is fixed by an assumed volume for each oxide, which the added thickness mostly repeats.", "note": "This is one small glass. Its step scatters from glass to glass by 0.6 to 1.2 V, depending on the layer, so only the mean of many is a prediction. A state's shares are as the DFT code divides it among the atoms, and another division would give other shares.", "zero_of_the_shifts": "The blank only adds HfO₂ to HfO₂, which should shift nothing, yet its vacuum step lies 0.26 ± 0.05 V from that of the stack with no layer, for an unknown cause. So the zero of these shifts is unsure by about that much, and those from the blank were mostly more negative than the measured ones.", "threshold_shift_of_all_cells_V": {"mean": -0.442, "standard_error": 0.082, "cells": 124, "mean_from_the_stack_with_no_layer": -0.177}, "r2SCAN": {"vacuum_step_hafnia_less_silica_eV": -1.852, "slab_gap_eV": 3.379, "highest_filled_state_shares": {"O": 0.95, "Si": 0.0, "Hf": 0.04, "Ge": 0.0, "Ac": 0.01}, "lowest_empty_state_shares": {"O": 0.53, "Si": 0.01, "Hf": 0.27, "Ge": 0.15, "Ac": 0.04}, "threshold_shift_V": 0.212, "largest_force_left_eV_per_angstrom": 0.099, "dopants": {"Ac": {"effective_coordination_number": 4.99, "oxygen_bond_angstrom": 2.507, "share_of_its_oxygens_on_Si": 0.42, "share_of_its_oxygens_on_Hf": 0.58}, "Ge": {"effective_coordination_number": 4.03, "oxygen_bond_angstrom": 1.776, "share_of_its_oxygens_on_Si": 0.38, "share_of_its_oxygens_on_Hf": 0.5}}, "Si_O_Si_bridges": 42, "oxygens_on_one_Si": 12, "O_O_bonds": 0}, "HSE06_on_that_structure": {"vacuum_step_hafnia_less_silica_eV": -1.973, "slab_gap_eV": 4.401}, "structure_from_the_learned_potentials": {"cell_angstrom": [10.5, 10.5, 29.0], "elements": "O O Si O Si O Si O O O O Si O Si O O Si O O O O O O Si O O O O Si O O O Si Si Si O O Si O O Si O Si O O Si Si O O Si O Si Si O Si Si O O O O O O O O O O O Si O O Si Si O O Hf Hf O O O Hf Hf O O O O Hf Hf O Hf O Hf Hf O O O O O O O Hf Hf O O O O O O O O O Hf Hf O O O Hf Hf O O Hf O Hf O O O O Hf O Hf Hf O Hf Hf O O O O O Hf O Hf O O O Ge O O Ac Ge Ac Ac Ge O O O O O O O O Ac O O O Ge O", "tags": "0000110011101101010100000011000010000101101100111010111101000110010010101112212211121221222121112122111121111221121212222122211122211222121212211111111111111111111111", "positions_angstrom": [[2.664, 7.051, 7.243], [5.564, 3.476, 7.714], [6.219, 0.589, 6.744], [2.446, 10.055, 8.654], [5.107, 4.042, 11.639], [9.542, 10.387, 8.899], [6.163, 3.412, 6.214], [1.375, 8.033, 5.21], [7.834, 8.944, 14.473], [6.606, 6.504, 9.72], [8.842, 8.704, 11.9], [8.824, 4.387, 7.032], [5.154, 8.927, 15.213], [8.119, 3.77, 12.851], [7.292, 1.156, 7.856], [0.202, 6.926, 11.992], [5.41, 6.345, 5.72], [4.017, 7.078, 9.602], [6.736, 7.254, 5.411], [6.669, 10.222, 12.491], [0.376, 8.959, 7.462], [8.032, 5.595, 7.712], [9.531, 3.603, 8.272], [0.558, 3.048, 8.294], [3.46, 4.846, 8.292], [6.916, 9.828, 6.01], [6.617, 3.681, 12.169], [6.934, 9.784, 9.669], [0.179, 8.973, 5.863], [4.008, 6.889, 5.026], [3.392, 2.081, 8.314], [5.607, 4.732, 5.396], [10.436, 5.596, 12.86], [7.649, 8.38, 6.202], [3.836, 6.4, 8.17], [9.908, 4.815, 5.891], [5.872, 1.86, 5.747], [8.06, 9.62, 13.005], [5.21, 6.528, 7.319], [0.572, 8.73, 10.16], [9.353, 1.291, 11.718], [7.77, 8.082, 7.812], [5.296, 6.871, 10.587], [9.122, 7.039, 9.812], [9.162, 8.438, 5.564], [3.307, 0.58, 7.692], [7.884, 6.803, 8.783], [3.605, 1.16, 15.692], [0.231, 0.678, 11.271], [0.934, 4.253, 5.786], [10.455, 5.741, 14.5], [4.21, 3.451, 8.578], [8.017, 0.416, 9.175], [6.974, 10.356, 16.573], [0.562, 9.696, 8.847], [6.68, 8.955, 15.687], [0.987, 2.714, 5.164], [4.651, 3.399, 10.19], [1.383, 4.032, 7.315], [1.86, 5.415, 5.152], [4.829, 0.07, 7.44], [1.188, 2.956, 9.732], [8.212, 1.303, 10.534], [2.594, 0.757, 6.237], [7.766, 3.491, 6.232], [9.264, 2.818, 12.222], [0.278, 0.039, 5.357], [2.464, 6.873, 5.623], [5.449, 8.186, 11.456], [0.528, 1.597, 7.546], [9.904, 7.886, 10.952], [1.073, 1.298, 6.016], [0.629, 0.151, 16.464], [7.084, 1.486, 19.201], [3.446, 5.148, 19.821], [2.506, 8.773, 23.553], [1.036, 8.776, 22.16], [2.114, 8.835, 18.135], [9.006, 8.784, 21.952], [2.508, 1.772, 23.552], [8.937, 8.613, 19.93], [6.606, 5.434, 18.017], [2.273, 3.502, 20.203], [1.36, 0.025, 23.974], [4.757, 8.843, 18.16], [2.507, 5.27, 23.55], [10.424, 3.523, 22.437], [10.095, 8.712, 18.324], [7.761, 5.275, 23.537], [3.805, 7.022, 23.923], [5.17, 7.024, 22.447], [3.463, 1.866, 19.841], [3.804, 0.023, 23.928], [4.937, 3.458, 20.318], [2.592, 4.329, 15.134], [0.253, 3.919, 16.503], [9.007, 1.774, 21.955], [8.035, 3.138, 17.327], [1.039, 5.272, 22.154], [5.168, 0.024, 22.45], [6.184, 3.467, 18.394], [8.962, 0.487, 13.178], [7.009, 7.656, 16.652], [10.255, 7.018, 20.347], [3.753, 8.778, 21.967], [4.203, 4.357, 18.146], [9.826, 0.037, 20.217], [2.428, 7.076, 19.958], [1.874, 5.237, 18.386], [6.282, 8.775, 22.154], [5.171, 3.523, 22.447], [0.817, 3.571, 18.598], [10.104, 1.787, 18.371], [6.284, 1.772, 22.16], [1.24, 4.648, 12.582], [10.426, 7.024, 22.436], [3.465, 8.856, 19.794], [9.057, 7.027, 23.905], [6.614, 0.022, 23.972], [7.759, 8.775, 23.539], [9.01, 5.276, 21.952], [0.726, 10.471, 18.416], [1.36, 3.524, 23.974], [9.056, 0.027, 23.916], [3.756, 1.771, 21.966], [10.144, 3.638, 20.314], [8.807, 2.038, 19.902], [4.921, 6.977, 20.14], [7.762, 1.773, 23.543], [10.422, 0.027, 22.44], [3.804, 3.519, 23.923], [3.779, 2.859, 16.592], [6.262, 7.282, 18.624], [6.284, 5.275, 22.153], [6.615, 3.527, 23.968], [1.363, 7.021, 23.968], [2.279, 0.137, 19.853], [9.055, 3.525, 23.908], [0.96, 7.062, 18.548], [3.756, 5.27, 21.967], [5.972, 0.054, 18.39], [1.038, 1.775, 22.158], [6.616, 7.026, 23.967], [2.215, 2.188, 18.039], [2.342, 3.597, 13.471], [4.421, 0.317, 10.86], [7.184, 9.108, 19.167], [2.398, 1.461, 11.069], [1.129, 5.258, 15.761], [9.118, 1.585, 15.857], [8.189, 5.202, 16.214], [5.793, 9.853, 11.023], [1.764, 2.009, 13.452], [7.714, 3.883, 19.938], [8.862, 5.221, 12.582], [8.103, 3.496, 14.446], [4.997, 5.644, 11.591], [4.725, 1.704, 18.187], [7.796, 6.805, 19.941], [3.927, 3.508, 12.658], [2.978, 9.545, 15.813], [1.312, 6.824, 16.46], [4.848, 0.007, 20.254], [9.722, 5.43, 18.446], [8.82, 5.296, 20.019], [5.634, 3.327, 16.355]]}, "structure_after_r2SCAN": {"cell_angstrom": [10.5, 10.5, 29.0], "elements": "O O Si O Si O Si O O O O Si O Si O O Si O O O O O O Si O O O O Si O O O Si Si Si O O Si O O Si O Si O O Si Si O O Si O Si Si O Si Si O O O O O O O O O O O Si O O Si Si O O Hf Hf O O O Hf Hf O O O O Hf Hf O Hf O Hf Hf O O O O O O O Hf Hf O O O O O O O O O Hf Hf O O O Hf Hf O O Hf O Hf O O O O Hf O Hf Hf O Hf Hf O O O O O Hf O Hf O O O Ge O O Ac Ge Ac Ac Ge O O O O O O O O Ac O O O Ge O", "tags": "0000110011101101010100000011000010000101101100111010111101000110010010101112212211121221222121112122111121111221121212222122211122211222121212211111111111111111111111", "positions_angstrom": [[2.664, 7.051, 7.243], [5.564, 3.476, 7.714], [6.219, 0.589, 6.744], [2.446, 10.055, 8.654], [5.187, 4.082, 11.595], [9.555, 10.39, 8.845], [6.163, 3.412, 6.214], [1.375, 8.033, 5.21], [8.055, 9.107, 14.356], [6.638, 6.522, 9.729], [8.918, 8.798, 11.785], [8.824, 4.387, 7.032], [5.366, 9.147, 15.029], [8.258, 3.878, 12.669], [7.292, 1.156, 7.856], [0.327, 7.048, 11.898], [5.41, 6.345, 5.72], [4.044, 7.103, 9.588], [6.736, 7.254, 5.411], [6.756, 10.305, 12.433], [0.376, 8.959, 7.462], [8.032, 5.595, 7.712], [9.531, 3.603, 8.272], [0.558, 3.048, 8.294], [3.46, 4.846, 8.292], [6.916, 9.828, 6.01], [6.738, 3.776, 12.025], [6.991, 9.778, 9.652], [0.179, 8.973, 5.863], [4.008, 6.889, 5.026], [3.392, 2.081, 8.314], [5.607, 4.732, 5.396], [10.569, 5.709, 12.733], [7.649, 8.38, 6.202], [3.836, 6.4, 8.17], [9.908, 4.815, 5.891], [5.872, 1.86, 5.747], [8.192, 9.758, 12.877], [5.21, 6.528, 7.319], [0.632, 8.77, 10.098], [9.464, 1.399, 11.551], [7.77, 8.082, 7.812], [5.322, 6.908, 10.577], [9.171, 7.045, 9.774], [9.162, 8.438, 5.564], [3.307, 0.58, 7.692], [7.908, 6.808, 8.78], [3.923, 1.441, 15.491], [0.32, 0.74, 11.091], [0.934, 4.253, 5.786], [10.592, 5.949, 14.358], [4.21, 3.451, 8.578], [8.049, 0.418, 9.138], [7.192, 10.622, 16.364], [0.605, 9.751, 8.816], [6.875, 9.199, 15.528], [0.987, 2.714, 5.164], [4.677, 3.412, 10.175], [1.383, 4.032, 7.315], [1.86, 5.415, 5.152], [4.829, 0.07, 7.44], [1.219, 3.011, 9.716], [8.256, 1.359, 10.448], [2.594, 0.757, 6.237], [7.766, 3.491, 6.232], [9.388, 2.945, 11.995], [0.278, 0.039, 5.357], [2.464, 6.873, 5.623], [5.486, 8.214, 11.463], [0.528, 1.597, 7.546], [9.965, 7.945, 10.863], [1.073, 1.298, 6.016], [0.898, 0.466, 16.242], [7.316, 1.77, 19.007], [3.657, 5.492, 19.584], [2.73, 9.134, 23.314], [1.259, 9.137, 21.921], [2.366, 9.185, 17.881], [9.23, 9.145, 21.714], [2.732, 2.132, 23.314], [9.194, 8.979, 19.688], [6.805, 5.744, 17.889], [2.497, 3.842, 19.994], [1.584, 0.386, 23.735], [5.008, 9.148, 17.975], [2.731, 5.63, 23.312], [10.648, 3.884, 22.199], [10.331, 9.08, 18.067], [7.984, 5.636, 23.298], [4.029, 7.383, 23.684], [5.394, 7.385, 22.208], [3.697, 2.219, 19.608], [4.028, 0.383, 23.689], [5.162, 3.802, 20.102], [2.778, 4.578, 14.976], [0.468, 4.226, 16.346], [9.231, 2.135, 21.716], [8.256, 3.433, 17.201], [1.262, 5.633, 21.916], [5.392, 0.384, 22.211], [6.409, 3.779, 18.212], [9.085, 0.629, 13.016], [7.225, 7.93, 16.512], [10.529, 7.432, 20.114], [3.976, 9.138, 21.728], [4.388, 4.662, 17.945], [10.089, 0.386, 20.001], [2.66, 7.434, 19.707], [2.072, 5.585, 18.187], [6.506, 9.136, 21.915], [5.395, 3.884, 22.208], [1.049, 3.894, 18.373], [10.353, 2.106, 18.144], [6.508, 2.133, 21.922], [1.378, 4.771, 12.474], [10.649, 7.385, 22.197], [3.696, 9.201, 19.552], [9.281, 7.388, 23.666], [6.838, 0.382, 23.733], [7.983, 9.136, 23.3], [9.234, 5.637, 21.713], [1.003, 10.824, 18.179], [1.584, 3.885, 23.735], [9.279, 0.387, 23.677], [3.98, 2.131, 21.728], [10.365, 3.979, 20.077], [9.036, 2.372, 19.646], [5.142, 7.316, 19.96], [7.986, 2.134, 23.304], [10.646, 0.387, 22.201], [4.028, 3.88, 23.684], [4.051, 3.145, 16.366], [6.499, 7.603, 18.458], [6.508, 5.636, 21.914], [6.839, 3.888, 23.729], [1.586, 7.382, 23.73], [2.528, 0.484, 19.64], [9.279, 3.886, 23.67], [1.191, 7.426, 18.301], [3.98, 5.631, 21.728], [6.191, 0.365, 18.172], [1.262, 2.136, 21.919], [6.84, 7.386, 23.728], [2.461, 2.509, 17.828], [2.445, 3.717, 13.402], [4.482, 0.312, 10.817], [7.425, 9.445, 18.961], [2.513, 1.561, 11.039], [1.328, 5.545, 15.585], [9.303, 1.796, 15.658], [8.287, 5.461, 15.97], [5.861, 9.868, 11.0], [1.8, 2.156, 13.428], [7.922, 4.201, 19.779], [8.998, 5.337, 12.443], [8.275, 3.611, 14.259], [5.008, 5.677, 11.574], [4.985, 2.051, 17.978], [8.05, 7.156, 19.751], [4.056, 3.522, 12.65], [3.128, 9.828, 15.455], [1.575, 7.132, 16.215], [5.081, 0.357, 20.03], [9.92, 5.797, 18.236], [9.012, 5.616, 19.782], [5.879, 3.724, 16.152]]}, "run_times": ["melt and quench of 2 cells with the learned potential PET-MAD, 64 runs (166 atoms): 2,563 to 6,130 s each on 4 vCPUs (AMD EPYC, Intel Xeon).", "r²SCAN relaxation, 128 runs (166 atoms): 280 to 3,673 s each on 16 vCPUs (AMD EPYC, Intel Xeon).", "HSE06 single point, 4 runs (166 atoms): 729 to 1,142 s each on 16 vCPUs (AMD EPYC)."]}